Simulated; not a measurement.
{"film": "amorphous Ga–Zn oxide (Ga:Zn = 1:1)", "defect": "an oxygen vacancy", "method": "Plane-wave PAW DFT in VASP 6.6.1, with the potentials In_d, Ga_d_GW, Zn, O and H, at 450 eV, in a periodic amorphous cell of about 72 metal atoms, made self-consistent at the one k-point (¼, ¼, ¼). Each run begins with a rough one in PBEsol, which in a charged cell gives a BRMIX warning, as it starts from neutral atoms. Every run is a single point at a structure that r²SCAN relaxed in our DFT code, in a cell that a learned potential had quenched. A defect's structure is a minimum from a search about one site. It needn't be the lowest there, nor its charge the stable one. The cell has one defect for about 100 O, and a uniform background cancels any charge. Its O are matched to the perfect film's by the least movement, which also names any vacant site, and a distance from the defect is from the nearest of that site and its H. r²SCAN and LAK are meta-GGAs, and HSE06 is a screened hybrid. A quadrupole coupling, as NMR sees it, is C_Q = eQV_zz/h, where V_zz is the largest principal value in size of the electric field gradient at the nucleus, with the atoms at rest and no spin. η is that tensor's asymmetry, from 0 to 1, and near 1 the sign of C_Q means little. Q is 2.85783 for ²H, −25.58 for ¹⁷O, 772 for ¹¹⁵In, 107 for ⁷¹Ga and 122 for ⁶⁷Zn, in mb (Pyykkö, Mol. Phys. 116, 1328, 2018), the last good to 8%. The cores are frozen, so their polarisation is left out. The atoms described are any H, any hydroxyl's O, the nearest metal to any H on metal and, where electrons are trapped, the nearby metal or pair of metals whose spheres gain most s electrons in r²SCAN. Beside an H, those must also match the metals that hold the electrons in our DFT code. If that leaves no O or no metal, the most changed one is added, which is that within 4 Å whose 1s level the defect moves most, up or down. In, Ga and Zn count as bonded to O within 2.65, 2.35 and 2.5 Å, and to H within 2.45, 2.2 and 2.25, and H to O within 1.3.", "film's_making": "The film is modelled by 8 cubic, periodic and stoichiometric cells of 162 atoms, with no surface and no hydrogen of their own. A learned potential cooled each from a melt, at 10 K/ps from 1,900 to 700 K, at no pressure. r²SCAN relaxed the cells to zero pressure, though a cube keeps a shear stress of about 1 GPa, and aged them: it put a vacancy (neutral, and +2) or a proton at each O, or a hydride beside each metal atom, relaxed, undid that and relaxed again, and kept any form that was over 0.04 eV lower with no O–O or metal–metal bond. A wider search can still find lower ones. A sputtered or ALD film isn't made so, and its structure may differ.", "known_errors": "Against PySCF's r²SCAN with all electrons in 11 small molecules, the gradients at In, Ga and Zn were on average 10 to 12% too small with the usual potentials, and 2 to 4% with semicore ones, which free the next s and p shells. With either they were about 4% too small at O, and 3% too large at H. In four cells of amorphous InGaZnO₄, semicore potentials raised In's by 10%, Ga's by 9% and Zn's by 4%. No value here is corrected for that. In five defects' cells with the usual potentials, a cutoff of 600 eV or four k-points moved an element's in r²SCAN by under 1% on average. No larger cell was tried, and no second code has repeated a film.", "lab_check": "Against seven measured couplings of Zn, Ga and O in crystalline oxides and hydroxides, r²SCAN's median miss was 20%, which misses our bar of 15%, LAK's 20% and HSE06's 18%. r²SCAN's were 20 to 26% too small at three Ga, 43% at the one Zn, and up to 17% too large at three O. With semicore potentials, which we tried afterwards, its median miss was 18%. We found none at In or H, or in a film.", "series": "Quadrupole couplings: oxygen vacancies in amorphous Ga–Zn oxide (Ga:Zn = 1:1)", "cell": {"name": "cell 6, site 135", "atoms_with_no_defect": "Ga36 Zn36 O90", "side_Å": 12.66, "film's_density_g/cm³": 5.17}, "charge": "+2", "metals_about_the_vacant_site_in_the_perfect_film": "GaZn3", "atoms_within_4_Å_of_the_defect_or_described_below,_by_their_numbers_in_this_cell,_xyz_in_Å": "the vacant site: 0.00 0.00 0.00; Ga 24: 0.56 1.05 1.76; Zn 38: 0.32 -1.98 0.87; Zn 46: -1.79 1.11 -1.01; O 116: 0.02 -0.68 2.25; O 118: 1.32 2.01 0.37; Zn 68: 1.14 -0.26 -2.14; O 144: -0.68 0.38 -2.40; O 113: -0.84 2.08 2.28; O 72: 2.21 -2.27 0.84; O 91: -0.98 2.84 -1.42; O 95: 1.61 -2.20 -2.00; O 134: 2.79 0.54 -2.03; O 83: -3.27 -1.19 0.38; O 97: -0.74 -3.42 0.38; O 148: 2.21 0.92 2.60; O 122: -1.82 -2.31 -2.18; Zn 52: 0.56 3.59 -0.56; O 127: -3.27 1.81 -0.16; Ga 11: -0.58 2.19 -3.09; Ga 0: 3.09 2.15 1.09; Zn 43: -2.66 2.40 1.61; O 143: 3.88 0.50 0.73", "nuclei": [{"nucleus": "¹⁷O of atom 116", "is": "the most changed O within 4 Å", "neighbours_(and_how_many_O_each_metal_has)": "Ga at 1.88 Å (4 O), Ga at 1.91 Å (4 O), Zn at 1.91 Å (3 O)", "from_the_defect_Å": 2.35, "in_the_perfect_film": "Ga at 1.80 Å (4 O), Zn at 1.98 Å (4 O), Ga at 2.02 Å (5 O)", "moved_from_there_Å": 0.29, "in_the_perfect_film_in_r²SCAN": {"C_Q_MHz": 4.38, "η": 0.93}, "C_Q_MHz": {"r²SCAN": 6.38, "LAK": 6.1, "HSE06": 6.48}, "η": {"r²SCAN": 0.7, "LAK": 0.74, "HSE06": 0.69}}, {"nucleus": "⁶⁷Zn of atom 46", "is": "the most changed metal within 4 Å", "neighbours": "O at 1.85, 1.92 and 1.95 Å; nearest metal Ga at 2.64 Å", "from_the_defect_Å": 2.34, "in_the_perfect_film": "O at 1.93, 1.95, 2.01 and 2.03 Å; nearest metal Ga at 2.74 Å", "moved_from_there_Å": 0.43, "in_the_perfect_film_in_r²SCAN": {"C_Q_MHz": 25.3, "η": 0.83}, "C_Q_MHz": {"r²SCAN": 48.6, "LAK": 48.9, "HSE06": 49.6}, "η": {"r²SCAN": 0.66, "LAK": 0.65, "HSE06": 0.72}}], "other_atoms_within_4_Å": {"columns": "the atom (and its neighbours), its distance from the defect in Å, C_Q in MHz in the perfect film in r²SCAN, the same here in r²SCAN, LAK and HSE06, and η here in r²SCAN", "rows": ["Ga 24 (4 O, was 5 O) 2.12 -2.2 30.6 30.6 31.6 0.04", "Zn 38 (3 O, was 4 O) 2.19 -22.4 56.2 56.9 56.5 0.29", "O 118 (Ga2Zn) 2.44 4.60 4.66 4.36 4.83 0.78", "Zn 68 (4 O) 2.44 -23.3 44.2 44.9 44.9 0.49", "O 144 (GaZn3) 2.52 -1.83 2.23 2.25 2.22 0.27", "O 113 (Ga2Zn) 3.20 6.36 6.36 5.93 6.54 0.04", "O 72 (GaZn3) 3.28 -1.47 -1.35 1.25 -1.52 0.98", "O 91 (GaZn2) 3.32 2.51 3.16 2.99 3.28 0.51", "O 95 (Ga2Zn) 3.38 4.98 4.96 4.70 5.13 0.49", "O 134 (GaZn2) 3.50 5.24 5.42 5.02 5.62 0.61", "O 83 (Ga2Zn) 3.50 4.58 -3.93 -3.63 -4.12 0.99", "O 97 (GaZn2) 3.52 5.12 5.53 5.22 5.70 0.20", "O 148 (Ga3Zn) 3.53 -3.10 2.41 2.31 2.49 0.95", "O 122 (GaZn2) 3.66 5.89 5.71 5.32 5.92 0.51", "Zn 52 (4 O) 3.67 31.7 32.4 33.1 32.9 0.61", "O 127 (Zn4) 3.75 -2.33 2.33 2.35 2.33 0.90", "Ga 11 (4 O) 3.84 -11.5 20.4 20.4 21.1 0.41", "Ga 0 (5 O) 3.92 22.3 -20.2 -20.3 -21.0 0.86", "Zn 43 (4 O) 3.92 -9.7 -10.3 -10.4 -10.6 0.44", "O 143 (Ga2Zn) 3.98 5.16 5.33 4.99 5.53 0.27"]}, "run_times": ["r²SCAN ground state, with core levels and field gradients, in VASP, 2 runs (161 to 162 atoms): 529 to 610 s each on 16 vCPUs (AMD EPYC).", "LAK ground state, with core levels and field gradients, in VASP (161 atoms): 571 s on 16 vCPUs (Intel Xeon).", "HSE06 ground state, with core levels and field gradients, in VASP (161 atoms): 3,257 s on 16 vCPUs (Intel Xeon)."]}